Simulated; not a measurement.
{"formula": "TbBS3", "space_group": "Pna2_1", "property": "refractive index and optical absorption", "method": {"name": "r²SCAN by independent particles, moved to HSE06's gap, without excitons, local fields, phonons or spin–orbit coupling", "program": "our DFT code"}, "notes": ["The 4f electrons of Tb are held in the core, so every transition from or to them is missing, and the real crystal can absorb light below these onsets.", "The onsets share the error of HSE06's gap. In our tests on six semiconductors with 4f electrons in the core, HSE06's gap was narrower than the measured one, mostly an edge of absorption, by 0.35 eV on average and by up to 0.6.", "Coordinates of k are in the reciprocal axes of the conventional cell.", "The remaining notes are on the crystal's structure and ground state.", "Tb is calculated as trivalent, with its 4f electrons held in the core, so their moment and levels are left out. Its PAW file is pslibrary's, regenerated with an added f projector that was set by agreement with VASP.", "The gap in r²SCAN is usually too narrow, but the 4f levels that are left out, above all Pr's and Tb's, can really lie inside a wide gap, and make the real one narrower still."], "structure": {"cell": {"a": 7.192, "b": 6.145, "c": 8.729}, "sites": [["Tb", "4a", 0.1213, 0.0535, 0], ["B", "4a", 0.1419, 0.6022, 0.1679], ["S", "4a", 0.0088, 0.373, 0.5041], ["S", "4a", 0.1746, 0.8274, 0.3014], ["S", "4a", 0.2079, 0.8656, 0.6955]], "relaxed_in": "r²SCAN", "starting_structure": "a measured one from the Crystallography Open Database"}, "values": {"refractive_index_at_long_wavelengths": 2.48, "electronic_permittivity": 6.14, "refractive_index_at_589_nm": 2.61, "refractive_index_at_589_nm_by_polarisation": {"along a": 2.56, "along b": 2.64, "along c": 2.64}, "birefringence_at_long_wavelengths": 0.078, "birefringence_at_589_nm": 0.086, "abbe_number": 14, "onset_of_direct_absorption_at_1_per_μm_eV": 3.37, "onset_above_band_gap_eV": 0.06, "onset_of_direct_absorption_at_10_per_μm_eV": 3.42, "direct_absorption_at_589_nm_per_μm": 0, "efficiency_of_an_ideal_solar_cell_0.5_μm_thick_by_direct_absorption_percent": 1.9}, "ground_state": {"method": "r²SCAN", "program": "our DFT code", "energy_above_hull_meV_per_atom": 15, "magnetic_order_without_4f_moments": "none"}, "notes_on_the_results": {"notes": ["Every transition is moved up by 0.61 eV, which makes the least direct gap 3.37 eV, as in HSE06. The band gap in HSE06 is 3.30 eV, and without phonons nothing is absorbed between the two.", "The transition across r²SCAN's least direct gap, at a point near k = (0.35, 0.48, 0.28), is weak: its Kane energy 2|p|²/m is 0.15 eV, as a mean over polarisations (0.00 along a, 0.45 along b and 0.01 along c). The first transition at that point whose mean Kane energy is 1 eV or more lies 1.15 eV higher. But absorption is strong just above that gap, so the transition across the least direct gap doesn't describe the edge.", "Up to 10 eV, the mean ε₂, smoothed, has peaks of 9.1 at 5.4 eV, 8.9 at 5.9 eV and 6.6 at 9.0 eV."], "on_the_method": {"known_error": "We have no test with 4f electrons held in the core, and in our tests on 54 other crystals with direct gaps over 1.2 eV, it missed the refractive index measured below the gap by 3% on average."}}, "run_times": {"this_property": ["Our DFT code, HSE06 single point with band energies (20 atoms, 36 k-points, bands at 8 k-points): 5.8 min on 16 vCPUs (AMD EPYC).", "Our DFT code, r²SCAN single point with independent-particle optics, 2 runs (20 atoms, 48 k-points): 47 s (1 k-point for the optics, 56 empty bands) and 12 min (95 empty bands) on 4 vCPUs (AMD EPYC).", "Together these used 2.4 vCPU-hours."]}}